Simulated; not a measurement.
{"formula": "ScZrAu2Zn2", "space_group": "P-3m1", "property": "magnetic ordering temperature, exchange couplings and magnons", "method": {"name": "r²SCAN linear response, with a classical Monte Carlo", "program": "The DFT code and UppASD 6.0.2"}, "notes": ["The spins are turned slightly, with all the electrons free to relax, and the energy is mapped on E = −Σ J e·e over pairs of unit vectors, so a positive J favours parallel spins.", "The Curie–Weiss temperature is much rougher than an ordering temperature, and can have the wrong sign where couplings compete.", "A coupling's neighbours are the number of such pairs that an atom of its first site has, on average.", "The values leave out spin–orbit coupling."], "caution": "Some of these results are doubtful; see the notes after them.", "values": {"curie_temperature_K": 43, "mean_field_temperature_K": 53, "curie_weiss_temperature_K": 53, "model_keeps_the_order": true, "magnon_bandwidth_meV": 49, "mean_spins_with_what_they_induce_μB": {"Zr": 0.85}, "chief_couplings": [{"pair": "Zr–Zr", "distance_Å": 4.5, "neighbours": 6, "J_meV": 0.61}, {"pair": "Zr–Zr", "distance_Å": 6.07, "neighbours": 2, "J_meV": 2.35}, {"pair": "Zr–Zr", "distance_Å": 7.55, "neighbours": 12, "J_meV": 0.51}, {"pair": "Zr–Zr", "distance_Å": 7.79, "neighbours": 6, "J_meV": 0.07}, {"pair": "Zr–Zr", "distance_Å": 9.88, "neighbours": 6, "J_meV": -0.27}, {"pair": "Zr–Zr", "distance_Å": 9.88, "neighbours": 6, "J_meV": 0.03}, {"pair": "Zr–Zr", "distance_Å": 11.9, "neighbours": 12, "J_meV": 0.07}, {"pair": "Zr–Zr", "distance_Å": 12.13, "neighbours": 2, "J_meV": -0.39}]}, "structure": {"cell": {"a": 4.499, "c": 6.066}, "sites": [["Sc", "1a", 0, 0, 0], ["Zr", "1b", 0, 0, 0.5], ["Au", "2d", "1/3", "2/3", 0.2529], ["Zn", "2d", "1/3", "2/3", 0.7489]], "relaxed_in": "r²SCAN", "starting_structure": "a calculated one from the Alexandria database"}, "ground_state": {"method": "r²SCAN", "program": "dft", "energy_above_hull_meV_per_atom": 38, "magnetic_order": "ferromagnetic", "kind_of_order_is_decided_in_this_method": false}, "notes_on_the_results": {"notes": ["In this calculation it is a metal. The moment on Sc (0.25 μB) counts as induced, and not as a spin. Induced moments are by Hirshfeld's partitioning.", "All of one atom's couplings add up to: Zr +13.8 meV. The model fades them out between 12 and 24 Å, and each sum is of the faded ones, though the chief couplings are given whole.", "In the model this order is stable against every small turn, so no spiral, canting or other order lies lower.", "Moments this small change their size as they turn, which the model leaves out, so the temperatures may be wrong by a factor of two or more.", "The magnons are from linear spin-wave theory without anisotropy, and the stiffness D of ħω = Dq² is 140 meV Å², the geometric mean of three principal values that run from 93 to 170. That is an exchange stiffness A of 0.45 pJ/m. But the long waves depend too much on distant couplings for that to be given as a value. The higher magnons would be broadened by the electrons' spin flips. The model holds these small moments at a fixed size, so its magnons may be far off.", "The response is on a k-mesh of 972 points, with a smearing of 0.1 eV.", "A metal's distant couplings converge slowly. In our test on 142 metals of up to 16 atoms, by the force theorem, a k-mesh 1.5 times as fine, with the couplings faded out by 36 Å, changed the mean-field temperature by a median 1%. It changed those stiffnesses and magnon speeds that we would give as values by a median 3%, and one in ten by over 14%, and it reversed the order's stability against small turns in 9 of the metals.", "The remaining notes are on the crystal's structure and ground state.", "The magnetic order is undecided, since the lowest states are too close to rank with confidence. DFT often gives a metal weak moments that the real one lacks, so this one's may not be real."]}, "run_times": {"this_property": ["r²SCAN single point (6 atoms, 144 k-points, spin-polarised, light settings): 8 s on 4 vCPUs (AMD EPYC).", "r²SCAN single point with exchange couplings (6 atoms, 972 k-points, spin-polarised): 6.7 min on 8 vCPUs (Intel Xeon).", "UppASD, classical Heisenberg Monte Carlo temperature scan with the model's ground state and spin waves (1 spin and 273 couplings per cell, supercells of some thousands of spins): 3.9 min on 2 vCPUs (Intel Xeon).", "Together these used 62 vCPU-minutes."]}}